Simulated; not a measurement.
{"formula": "AuSn", "space_group": "Fm-3m", "property": "orbital make-up of the electronic states", "method": {"name": "r²SCAN, with Löwdin's projections of the states", "program": "our DFT code", "known_error": "In our tests on 61 crystals, our DFT code and VASP agreed within 0.05 eV on a centre and 1 point on a share nine times in ten, but another choice of orbitals often changes a share by 10 to 60% of itself, and typically moves a centre by 0.1 eV, or by 0.3 for an early metal's d and 0.7 for a metal's p."}, "notes": ["Our DFT code projects the states on free atoms' orbitals, made orthogonal by Löwdin's method, and our own script averages over energy, so counts and shares are approximate.", "A shell's centre is the mean energy of the middle 80% of its filled states, over all its element's atoms, and its marks are the means around their 10% and 90% points. Its count includes its share of the bonds, so a formally empty shell has one too.", "Energies are from the Fermi level, and states are counted down to −12 eV, or −17 for Sn 5s and Sn 5p. A shell may have gaps between its marks, so its centre is a mean and needn't be a level. Weight in a distant band can pull a mark far out, and the centre too.", "Densities of states are of both spins, and are converged to about 5%, except beside narrow peaks and in dips. Those at the Fermi level are averaged over about 0.1 eV, so beside a steep edge they take in its tail.", "The rest of the states lies in shells that aren't named, such as most elements' outer s, or in no orbital, as between the atoms. Most metals' empty p shells aren't projected on, so their neighbours' counts and shares take in part of that weight.", "These states are calculated without spin–orbit coupling, which would split Au 5d and Sn 5p."], "structure": {"cell": {"a": 5.693}, "sites": [["Au", "4a", 0, 0, 0], ["Sn", "4b", 0.5, 0.5, 0.5]], "relaxed_in": "r²SCAN", "starting_structure": "a calculated one from the Alexandria database"}, "values": {"filled_shells": {"Au 5d": {"electrons_per_atom": 9.6, "centre_eV": -4.9, "lower_mark_eV": -5.9, "upper_mark_eV": -3.8}, "Sn 5s": {"electrons_per_atom": 1.7, "centre_eV": -6.98, "lower_mark_eV": -9.5, "upper_mark_eV": -1.7}, "Sn 5p": {"electrons_per_atom": 2.5, "centre_eV": -3.44, "lower_mark_eV": -6.8, "upper_mark_eV": -0.4}}, "states_at_the_fermi_level_per_eV_per_atom": 0.43, "mean_states_per_eV_per_atom_in_ranges_from_the_fermi_level": {"−1.5 to 0 eV": 0.39, "−0.3 to 0 eV": 0.45, "0 to 0.3 eV": 0.44, "0 to 1.5 eV": 0.43}, "shares_at_the_fermi_level_percent": {"Sn 5p": 70, "Au 5d": 10, "Sn 5s": 8, "the rest": 11}, "states_at_the_fermi_level_per_eV_per_atom_of_its_element": {"Au 5d": 0.088, "Sn 5s": 0.069, "Sn 5p": 0.6}}, "ground_state": {"method": "r²SCAN", "program": "our DFT code", "energy_above_hull_meV_per_atom": 43, "magnetic_order": "none"}, "notes_on_the_results": {"notes": ["Within 1.5 eV of the Fermi level the density of states, per eV and atom and averaged over about 0.1 eV, is highest (0.46) at −0.30 eV. Within 1.5 eV of the Fermi level it is lowest (0.34) at the lower end of that range.", "The remaining notes are on the crystal's structure and ground state.", "The crystal's relaxation began in space group P2_12_12_1 with 16 atoms in the primitive cell, and ended within 0.03 Å of the higher symmetry of space group Fm-3m.", "The crystal lies 43 meV per atom above another structure of this formula, a measured one (COD 1510301) in space group P6_3/mmc."]}, "run_times": {"this_property": ["Our DFT code, r²SCAN single point with density of states (2 atoms, 11×11×11 k-mesh, 20×20×20 k-mesh for the density of states): 6 s on 4 vCPUs (AMD EPYC)."]}}